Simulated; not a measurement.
{"formula": "ScVSi", "space_group": "P4/nmm", "property": "magnetic moments under pressure", "method": {"name": "r²SCAN, from cells of slightly less and more volume with the shape and atoms relaxed, at 0 K", "program": "dft", "known_error": "In our tests of r²SCAN on three strongly magnetic metals, the net moment's fall with pressure was within 12% of the measured one in two of them, but three times too small in YFe₂, and in 29 crystals whose d ln m/d ln V was 1 or more, another meta-GGA found no magnetic order in half, and typically differed by a factor of two in the rest."}, "caution": "Some of these results are doubtful; see the notes after them.", "values": {"log_moment_slope_with_log_volume": 0.27, "hydrostatic_bulk_modulus_GPa": 123}, "structure": {"origin_choice": 2, "cell": {"a": 3.722, "c": 7.175}, "sites": [["Sc", "2c", 0.25, 0.25, 0.3506], ["V", "2a", 0.75, 0.25, 0], ["Si", "2c", 0.25, 0.25, 0.7588]], "relaxed_in": "r²SCAN", "starting_structure": "a calculated one from the Alexandria database"}, "ground_state": {"method": "r²SCAN", "program": "dft", "energy_above_hull_meV_per_atom": 2, "magnetic_order": "ferromagnetic", "kind_of_order_is_decided_in_this_method": false}, "notes_on_the_results": {"notes": ["With 2% less and more volume (steps of 0.02 in ln V), and the shape and atoms relaxed, in the same magnetic order, the pressure changes by +2.56 and −2.36 GPa, which is a bulk modulus of 123 GPa. Each 1% of volume changes a by 0.34% and c by 0.31%.", "The integral of the spin density's size, which is 0.21 μB per atom, changes by −0.50% when squeezed and by +0.57% when stretched, so d ln m/d ln V is 0.27. The net moment changes by −0.001 and +0.002 μB per formula unit.", "Its elastic constants didn't settle whether the structure is mechanically stable, and these results are for it with its symmetry kept.", "The remaining notes are on the crystal's structure and ground state.", "The magnetic order is undecided, since the lowest states are too close to rank with confidence. DFT often gives a metal weak moments that the real one lacks, so this one's may not be real."]}, "run_times": {"this_property": ["r²SCAN relaxation in a fixed cell, 5 runs (6 atoms, 968 k-points, spin-polarised): from 11 s (1 step) to 25 s (4 steps) on 16 vCPUs (Intel Xeon), summing to 86 s."]}}